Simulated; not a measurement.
{"formula": "CaNpO4", "space_group": "C2/m", "property": "refractive index and optical absorption", "method": {"name": "r²SCAN by independent particles, moved to HSE06's gap, without excitons, local fields, phonons or spin–orbit coupling", "program": "dft", "known_error": "We have no test on magnets, and in our tests on 54 other crystals with direct gaps over 1.2 eV, it missed the refractive index measured below the gap by 3% on average."}, "notes": ["Spin–orbit coupling, which is left out, splits a partly filled f shell, and may change the gap and this spectrum markedly.", "The onsets share the error of HSE06's gap. We have no test on such magnets, and in our tests on four magnetic dioxides of actinides HSE06 missed the measured gap by 0.3 eV on average.", "Coordinates of k are in the reciprocal axes of the conventional cell.", "The remaining notes are on the crystal's structure and ground state.", "A partly filled 5f shell has several states in r²SCAN, and a calculation can end in one that is up to 0.1 eV per atom above the lowest, with another gap and another ranking of the magnetic orders. An order of the 5f electrons can distort a crystal far more here than it really does: in our tests it strained a cubic one by 3.5%.", "The ground state's moments on neptunium are the spins alone, without the orbital moments that spin–orbit coupling brings. The real moments on neptunium, and their order, may be quite different, or they may vanish.", "r²SCAN puts the filled 5f levels of neptunium too high and the empty ones too low, so the real gap may be much wider than r²SCAN's, as it was by 1.5 to 2 eV in our tests of three dioxides.", "With spin–orbit coupling a gap in r²SCAN is usually too narrow, so it needn't be nearer the real one than the gap without.", "r²SCAN can choose the wrong magnetic order, or give one to a crystal that really has none."], "caution": "Some of these results are doubtful; see the notes after them.", "values": {"refractive_index_at_long_wavelengths": 2.29, "electronic_permittivity": 5.23, "refractive_index_at_589_nm": 2.43, "refractive_index_at_589_nm_by_polarisation": {"along b": 2.17, "perpendicular to the ab plane": 2.32, "along a": 2.76}, "birefringence_at_long_wavelengths": 0.432, "birefringence_at_589_nm": 0.589, "abbe_number": null, "onset_of_direct_absorption_at_1_per_μm_eV": 2.68, "onset_above_band_gap_eV": 0.24, "onset_of_direct_absorption_at_10_per_μm_eV": 2.71, "direct_absorption_at_589_nm_per_μm": 0, "efficiency_of_an_ideal_solar_cell_0.5_μm_thick_by_direct_absorption_percent": 8.2}, "structure": {"cell": {"a": 6.401, "b": 4.11, "c": 6.24, "beta": 111.5}, "sites": [["Ca", "2a", 0, 0, 0], ["Np", "2d", 0, 0.5, 0.5], ["O", "4i", 0.1452, 0, 0.4129], ["O", "4i", 0.3992, 0, 0.1654]], "relaxed_in": "r²SCAN", "starting_structure": "a calculated one, made by putting other elements into a structure from the Materials Project or the Crystallography Open Database and relaxing it with the learned potential PET-OMat"}, "ground_state": {"method": "r²SCAN", "program": "dft", "energy_above_hull_meV_per_atom": 21, "magnetic_order": "ferromagnetic", "kind_of_order_is_decided_in_this_method": false}, "notes_on_the_results": {"notes": ["Every transition is moved up by 1.88 eV, which makes the least direct gap 2.68 eV, as in HSE06. The band gap in HSE06 is 2.44 eV, and without phonons nothing is absorbed between the two.", "The transition across r²SCAN's least direct gap, at a point near k = (0.65, 0, 0.02), is weak: its Kane energy 2|p|²/m is 0.19 eV, as a mean over polarisations. No transition at that point up to 3.0 eV higher has a mean Kane energy of 1 eV. But absorption is strong just above that gap, so the transition across the least direct gap doesn't describe the edge.", "Some polarisation reaches 1 per μm at 2.68 eV, and at 4.19 eV all of them do, a spread of 1.51 eV. The first polarisation lies at 3° from a and the last nearly perpendicular to the ab plane, 90° apart.", "Up to 10 eV, the mean ε₂, smoothed by 0.1 eV, has 5 peaks, of which the lowest in energy and the most prominent are 2.2 at 2.8 eV, 5.7 at 4.6 eV, 5.2 at 5.6 eV and 3.9 at 7.6 eV.", "The mean index rises by 0.2252 from 656 to 486 nm, for an Abbe number of 6.4, which doesn't count, since the crystal absorbs at or near those wavelengths.", "Sunlight (AM1.5G) offers 7.0 mA/cm² above the band gap of 2.44 eV, of which a film 500 nm thick on a mirror, with no reflection at its front, absorbs 4.2 by direct transitions. With only the radiative loss of a perfect absorber with that gap, a film's efficiency would be 8.2%. That is as uncertain as the absorption near the edge.", "The shift exceeds the gap that it corrects, so the strength of the absorption near the edge is uncertain. Where that absorption is strong, the index is uncertain too, even at long wavelengths. In a magnet one shift for all transitions is crude, and those within an ion's own shell, which colour many such crystals, are missing. With Np, spin–orbit coupling could lower the edge by anything from almost nothing to about 1.2 eV, and no value from this spectrum is corrected for that. If p, d or f levels of Np form a band edge, spin–orbit coupling mixes them, which can brighten a weak or forbidden transition, though not one that parity forbids, and can shrink the spread between polarisations. r²SCAN misplaces the f levels of Np, so the transitions from or to them are unreliable.", "The remaining notes are on the crystal's structure and ground state.", "The crystal's relaxation began in space group R-3m with 6 atoms in the primitive cell, and didn't keep that symmetry.", "The crystal lies 21 meV per atom above another structure of this formula, one from Alexandria in space group P2_1/c.", "The magnetic order is undecided, since an order that lay near or below parallel spins in rougher runs has no final run on this structure."]}, "run_times": {"this_property": ["HSE06 single point with band energies, 2 runs (6 atoms, 98 k-points, bands at 7 k-points, spin-polarised): 78 to 89 s each on 16 vCPUs (Intel Xeon).", "PBEsol+U single point, 2 runs (6 atoms, 30 k-points, spin-polarised): 9 to 12 s each on 4 vCPUs (Intel Xeon).", "PBEsol+U search for the lowest filling of the orbitals (6 atoms, 30 k-points, spin-polarised, light settings): 18 s on 4 vCPUs (Intel Xeon).", "r²SCAN single point with independent-particle optics, 2 runs (6 atoms, 540 k-points, spin-polarised): 3.0 min (1 k-point for the optics, 26 empty bands) and 17 min (35 empty bands, k·p interpolation between the k-points) on 4 vCPUs (Intel Xeon).", "Together these used 2.1 vCPU-hours."]}}